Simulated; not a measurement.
{"series": "Cd through sheets with two chalcogen vacancies, one in each face and as close as they can be", "what_changes": "the sheet", "about": "These values are gathered from the members' own records, and the series may have further members that aren't given here. A pair of members is compared in the methods that have both. The methods disagree on it if two put it in opposite orders, each by more than any stated margin, and it's otherwise too close to tell if one is within that margin. Signs are counted likewise. A percentage is null where the mean size is within the margin. Agreement between methods doesn't show that they're right.", "quantities": [{"quantity": "the barrier for one neutral atom to pass through, from where it lands on the upper face (0 where it falls into the opening; a low one can hide a deep trap, as it leaves out the energy to get away), in eV", "methods_and_checks": ["Plane-wave PAW DFT in our DFT code, on a neutral, free-standing sheet. r²SCAN+rVV10 (in TaS₂ and NbS₂, rev-vdW-DF2) relaxed the minima and paths, which the learned potential PET-MAD-S 1.6 proposed, and the other functionals are single points at its structures. The barriers are unchecked, as we found no measured one for a metal's passage through a known opening. Against related measurements, mostly on supported sheets or bulk crystals, r²SCAN+rVV10 missed two of our marks. Taking a top under the free atom's energy plus 0.3 eV as passable, it gave 4 of 5 reported outcomes (3 of them inferred with DFT's help), but not the only one that was blocked, Au at bilayer silica. For K on graphene it gave a binding 46% (0.46 eV) stronger, and a height just over 7% lower, than those on graphite, against marks of 25% and 7%. It met our marks on 6 bond lengths in graphene's holes (1.2% off on average; 4 are EXAFS fits of N-doped carbon powders) and on adatoms' sites and magnetism (5 of 6 right, but not Co's site). The search can miss a lower path or minimum. A second one, with other random starts and twice the effort, moved 5 of 58 random cases' barriers by over 0.1 eV: one down by 0.4 eV (53%), and four up by 8 to 14%. Another learned potential led DFT to a barrier over 0.1 eV lower in 2 of 27 (by 4 to 5%), and to such a deeper minimum in 1 of 28 (by 7% of its binding). Cells about twice as large moved 10 barriers by 0.05 eV on average (1.5% of their mean, but 45% of the smallest), and their binding energies by up to 7%, though the cases that depend most on the k-mesh weren't among them. In 4 cases VASP, on the same structures, differed by up to 0.02 eV in the barrier (at most 8%) and up to 0.13 eV in the binding energy (29% of that one)."], "members": [{"member": "monolayer 1H-MoSe₂", "note": "In r²SCAN+rVV10 the cell's moment is 2 μB at the upper landing and 0 at the top, so the barrier assumes that the spin changes freely on the way.", "r²SCAN+rVV10": 2.03, "HSE06+rVV10": 1.35, "rev-vdW-DF2": 2.18, "RPBE": 2.51}, {"member": "monolayer 1H-MoTe₂", "note": "A trap lies on the path, out of which the atom has to climb about 1.0 eV in r²SCAN+rVV10, more than the barrier from above. The finer k-mesh moved r²SCAN+rVV10's barrier from 0.53 to 0.65 eV, so it probably depends on the cell's size too.", "r²SCAN+rVV10": 0.65, "HSE06+rVV10": 0.4, "rev-vdW-DF2": 0.8, "RPBE": 0.85}, {"member": "monolayer 1H-TaS₂", "rev-vdW-DF2": 2.34, "r²SCAN+rVV10": 2.31, "RPBE": 2.78}, {"member": "monolayer 1H-WSe₂", "r²SCAN+rVV10": 2.77, "HSE06+rVV10": 2.43, "rev-vdW-DF2": 3.19, "RPBE": 3.78}, {"member": "monolayer 1H-WS₂", "r²SCAN+rVV10": 4.98, "HSE06+rVV10": 4.66, "rev-vdW-DF2": 5.37, "RPBE": 6.1}, {"member": "monolayer 1T-HfSe₂", "r²SCAN+rVV10": 1.18, "HSE06+rVV10": 1.21, "rev-vdW-DF2": 1.19, "RPBE": 1.47}, {"member": "monolayer 1T-HfS₂", "r²SCAN+rVV10": 1.95, "HSE06+rVV10": 2.04, "rev-vdW-DF2": 1.85, "RPBE": 2.29}, {"member": "monolayer 1T-PtSe₂", "note": "In r²SCAN+rVV10 the opening holds the atom 1.5 eV more tightly than the perfect sheet does, so getting away costs more than passing.", "r²SCAN+rVV10": 0.97, "HSE06+rVV10": 0.99, "rev-vdW-DF2": 0.98, "RPBE": 1.04}, {"member": "monolayer 1T-PtS₂", "note": "In r²SCAN+rVV10 the cell's moment is 2 μB at the upper landing and 0 at the top, so the barrier assumes that the spin changes freely on the way. ", "r²SCAN+rVV10": 1.31, "HSE06+rVV10": 1.49, "rev-vdW-DF2": 1.19, "RPBE": 1.23}, {"member": "monolayer 1T-SnS₂", "r²SCAN+rVV10": 0.75, "HSE06+rVV10": 0.61, "rev-vdW-DF2": 0.79, "RPBE": 0.69}, {"member": "monolayer 1T-TiS₂", "note": "In r²SCAN+rVV10 the cell's moment is 4 μB at the upper landing and 2 at the top, so the barrier assumes that the spin changes freely on the way. ", "r²SCAN+rVV10": 1.85, "HSE06+rVV10": 2.05, "rev-vdW-DF2": 1.67, "RPBE": 1.98}, {"member": "monolayer 1T-ZrS₂", "r²SCAN+rVV10": 1.63, "HSE06+rVV10": 1.56, "rev-vdW-DF2": 1.55, "RPBE": 1.86}], "agreement": {"margin": 0.1, "all methods": {"on_each_member's_sign": {"agree": 12, "disagree": 0}, "on_each_pair's_order": {"agree": 58, "disagree": 6, "too_close_to_tell": 2}}, "rev-vdW-DF2 against r²SCAN+rVV10": {"on_each_member's_sign": {"agree": 12, "disagree": 0}, "on_each_pair's_order": {"agree": 62, "disagree": 0, "too_close_to_tell": 4}, "mean_difference": 0.06, "mean_absolute_difference_as_percent_of_the_mean_size": 7.5, "mean_absolute_difference_in_changes_between_members_as_percent_of_their_mean_size": 17.4}, "RPBE against r²SCAN+rVV10": {"on_each_member's_sign": {"agree": 12, "disagree": 0}, "on_each_pair's_order": {"agree": 62, "disagree": 1, "too_close_to_tell": 3}, "mean_difference": 0.35, "mean_absolute_difference_as_percent_of_the_mean_size": 20.0, "mean_absolute_difference_in_changes_between_members_as_percent_of_their_mean_size": 34.2}, "HSE06+rVV10 against r²SCAN+rVV10": {"on_each_member's_sign": {"agree": 11, "disagree": 0}, "on_each_pair's_order": {"agree": 48, "disagree": 3, "too_close_to_tell": 4}, "mean_difference": -0.116, "mean_absolute_difference_as_percent_of_the_mean_size": 11.6, "mean_absolute_difference_in_changes_between_members_as_percent_of_their_mean_size": 24.1}}}, {"quantity": "the atom's binding energy in the deepest minimum that was found at the opening with the sheet's atoms in their places, from the free atom (positive where it binds), in eV", "methods_and_checks": ["Plane-wave PAW DFT in our DFT code, on a neutral, free-standing sheet. r²SCAN+rVV10 (in TaS₂ and NbS₂, rev-vdW-DF2) relaxed the minima and paths, which the learned potential PET-MAD-S 1.6 proposed, and the other functionals are single points at its structures. The barriers are unchecked, as we found no measured one for a metal's passage through a known opening. Against related measurements, mostly on supported sheets or bulk crystals, r²SCAN+rVV10 missed two of our marks. Taking a top under the free atom's energy plus 0.3 eV as passable, it gave 4 of 5 reported outcomes (3 of them inferred with DFT's help), but not the only one that was blocked, Au at bilayer silica. For K on graphene it gave a binding 46% (0.46 eV) stronger, and a height just over 7% lower, than those on graphite, against marks of 25% and 7%. It met our marks on 6 bond lengths in graphene's holes (1.2% off on average; 4 are EXAFS fits of N-doped carbon powders) and on adatoms' sites and magnetism (5 of 6 right, but not Co's site). The search can miss a lower path or minimum. A second one, with other random starts and twice the effort, moved 5 of 58 random cases' barriers by over 0.1 eV: one down by 0.4 eV (53%), and four up by 8 to 14%. Another learned potential led DFT to a barrier over 0.1 eV lower in 2 of 27 (by 4 to 5%), and to such a deeper minimum in 1 of 28 (by 7% of its binding). Cells about twice as large moved 10 barriers by 0.05 eV on average (1.5% of their mean, but 45% of the smallest), and their binding energies by up to 7%, though the cases that depend most on the k-mesh weren't among them. In 4 cases VASP, on the same structures, differed by up to 0.02 eV in the barrier (at most 8%) and up to 0.13 eV in the binding energy (29% of that one)."], "members": [{"member": "monolayer 1H-MoSe₂", "r²SCAN+rVV10": 0.53, "HSE06+rVV10": 0.67, "rev-vdW-DF2": 0.01, "RPBE": -0.58}, {"member": "monolayer 1H-MoTe₂", "note": "In its deepest minimum the guest has taken the site of one Mo, which it has pushed 2.1 Å away. That minimum still counts, as that atom keeps at least half of its bonds. The finer k-mesh moved r²SCAN+rVV10's barrier from 0.53 to 0.65 eV, so it probably depends on the cell's size too.", "r²SCAN+rVV10": 0.83, "HSE06+rVV10": 1.56, "rev-vdW-DF2": 0.13, "RPBE": -0.61}, {"member": "monolayer 1H-TaS₂", "rev-vdW-DF2": 1.38, "r²SCAN+rVV10": 1.75, "RPBE": 0.79}, {"member": "monolayer 1H-WSe₂", "r²SCAN+rVV10": 0.36, "HSE06+rVV10": 0.38, "rev-vdW-DF2": 0.25, "RPBE": -0.18}, {"member": "monolayer 1H-WS₂", "r²SCAN+rVV10": 0.31, "HSE06+rVV10": 0.32, "rev-vdW-DF2": 0.22, "RPBE": -0.18}, {"member": "monolayer 1T-HfSe₂", "r²SCAN+rVV10": 1.26, "HSE06+rVV10": 1.26, "rev-vdW-DF2": 1.07, "RPBE": 0.47}, {"member": "monolayer 1T-HfS₂", "r²SCAN+rVV10": 1.19, "HSE06+rVV10": 1.18, "rev-vdW-DF2": 0.94, "RPBE": 0.38}, {"member": "monolayer 1T-PtSe₂", "r²SCAN+rVV10": 1.81, "HSE06+rVV10": 1.87, "rev-vdW-DF2": 1.15, "RPBE": 0.41}, {"member": "monolayer 1T-PtS₂", "r²SCAN+rVV10": 1.5, "HSE06+rVV10": 1.61, "rev-vdW-DF2": 0.89, "RPBE": 0.24}, {"member": "monolayer 1T-SnS₂", "r²SCAN+rVV10": 0.79, "HSE06+rVV10": 0.73, "rev-vdW-DF2": 0.34, "RPBE": -0.28}, {"member": "monolayer 1T-TiS₂", "r²SCAN+rVV10": 1.12, "HSE06+rVV10": 1.11, "rev-vdW-DF2": 0.85, "RPBE": 0.23}, {"member": "monolayer 1T-ZrS₂", "r²SCAN+rVV10": 1.11, "HSE06+rVV10": 1.07, "rev-vdW-DF2": 0.95, "RPBE": 0.37}], "agreement": {"margin": 0.1, "all methods": {"on_each_member's_sign": {"agree": 7, "disagree": 5}, "on_each_pair's_order": {"agree": 38, "disagree": 12, "too_close_to_tell": 16}}, "rev-vdW-DF2 against r²SCAN+rVV10": {"on_each_member's_sign": {"agree": 11, "disagree": 0, "too_close_to_tell": 1}, "on_each_pair's_order": {"agree": 49, "disagree": 4, "too_close_to_tell": 13}, "mean_difference": -0.365, "mean_absolute_difference_as_percent_of_the_mean_size": 34.9, "mean_absolute_difference_in_changes_between_members_as_percent_of_their_mean_size": 43.7}, "RPBE against r²SCAN+rVV10": {"on_each_member's_sign": {"agree": 7, "disagree": 5}, "on_each_pair's_order": {"agree": 44, "disagree": 7, "too_close_to_tell": 15}, "mean_difference": -0.958, "mean_absolute_difference_as_percent_of_the_mean_size": 91.6, "mean_absolute_difference_in_changes_between_members_as_percent_of_their_mean_size": 61.9}, "HSE06+rVV10 against r²SCAN+rVV10": {"on_each_member's_sign": {"agree": 11, "disagree": 0}, "on_each_pair's_order": {"agree": 43, "disagree": 4, "too_close_to_tell": 8}, "mean_difference": 0.0864, "mean_absolute_difference_as_percent_of_the_mean_size": 11.0, "mean_absolute_difference_in_changes_between_members_as_percent_of_their_mean_size": 33.8}}}]}